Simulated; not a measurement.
{"formula": "ZrS2", "space_group": "C2/m", "property": "refractive index and optical absorption", "method": {"name": "r²SCAN by independent particles, moved to HSE06's gap, without excitons, local fields, phonons or spin–orbit coupling", "program": "dft", "known_error": "In our tests on 54 crystals with direct gaps over 1.2 eV, it missed the refractive index measured below the gap by 3% on average, while Abbe numbers were about a quarter too high, and absorption near the edge was often only half the measured."}, "notes": ["The onsets share the error of HSE06's gap. In our tests on 150 semiconductors to which it gave 1 to 4 eV, HSE06 missed the measured gap by 0.3 eV on average, and was up to about 1 eV too narrow in ionic ones.", "Coordinates of k are in the reciprocal axes of the conventional cell.", "The remaining notes are on the crystal's structure and ground state.", "The gap in r²SCAN is typically 20 to 30% too narrow, by our tests."], "caution": "Some of these results are doubtful; see the notes after them.", "values": {"refractive_index_at_long_wavelengths": 2.97, "electronic_permittivity": 8.82, "refractive_index_at_589_nm": 3.72, "refractive_index_at_589_nm_by_polarisation": {"at 12° from c": 3.51, "at 13° from a": 3.74, "along b": 3.91}, "birefringence_at_long_wavelengths": 0.269, "birefringence_at_589_nm": 0.397, "abbe_number": null, "onset_of_direct_absorption_at_1_per_μm_eV": 2.01, "onset_above_band_gap_eV": 0.21, "onset_of_direct_absorption_at_10_per_μm_eV": 2.42, "direct_absorption_at_589_nm_per_μm": 2.6, "efficiency_of_an_ideal_solar_cell_0.5_μm_thick_by_direct_absorption_percent": 20.0}, "measured": ["Measured on ZrS2 (P-3m1): electronic permittivity 9.23 (in the basal plane, infrared reflectivity).", "Measured on ZrS2 (CdI2 type, P-3m1): electronic permittivity 9.23 (in the basal plane, 298 K, infrared reflectance).", "Measured on ZrS2 (P-3m1): refractive index 1.74 (along c).", "Measured on ZrS2 (P-3m1): refractive index 3.14 (in the basal plane)."], "structure": {"cell": {"a": 18.897, "b": 3.716, "c": 5.953, "beta": 90.71}, "sites": [["Zr", "2a", 0, 0, 0], ["Zr", "4i", 0.3349, 0, 0.4908], ["S", "4i", 0.1113, 0, 0.7432], ["S", "4i", 0.219, 0, 0.2685], ["S", "4i", 0.4445, 0, 0.7673]], "relaxed_in": "r²SCAN", "starting_structure": "a calculated one from the Open Quantum Materials Database"}, "ground_state": {"method": "r²SCAN", "program": "dft", "energy_above_hull_meV_per_atom": 55, "magnetic_order": "none"}, "notes_on_the_results": {"notes": ["Every transition is moved up by 0.48 eV, which makes the least direct gap 1.94 eV, as in HSE06. The band gap in HSE06 is 1.79 eV, and without phonons nothing is absorbed between the two.", "The transition across r²SCAN's least direct gap, at a point near k = (0.53, 0, 0.03), is weak: its Kane energy 2|p|²/m is 0.16 eV, as a mean over polarisations. The first transition at that point whose mean Kane energy is 1 eV or more lies 0.49 eV higher.", "Some polarisation reaches 1 per μm at 1.96 eV, and at 2.15 eV all of them do, a spread of 0.19 eV. The first polarisation lies at 24° from a and the last along b, 90° apart.", "Up to 9 eV, the mean ε₂, smoothed by 0.1 eV, has peaks of 14 at 3.1 eV and 7.8 at 7.3 eV.", "Light of 589 nm lies above the direct gap, so the index there is the real part of a complex one, which we haven't tested and which can change fast with the wavelength. The mean index rises by 0.9505 from 656 to 486 nm, for an Abbe number of 2.9, which doesn't count, since the crystal absorbs at or near those wavelengths.", "Sunlight (AM1.5G) offers 19.8 mA/cm² above the band gap of 1.79 eV, of which a film 500 nm thick on a mirror, with no reflection at its front, absorbs 14.6 by direct transitions. With only the radiative loss of a perfect absorber with that gap, a film's efficiency would be 20.0%.", "The remaining notes are on the crystal's structure and ground state.", "The crystal lies 55 meV per atom above another structure of this formula, one from the Materials Project in space group P-3m1."]}, "run_times": {"this_property": ["HSE06 single point with band energies (9 atoms, 100 k-points, bands at 7 k-points): 22 s on 16 vCPUs (AMD EPYC).", "r²SCAN single point with independent-particle optics (9 atoms, 100 k-points, 91 bands, k·p interpolation between the k-points): 37 s on 4 vCPUs (AMD EPYC).", "r²SCAN single point with independent-particle optics (9 atoms, 100 k-points, 1 k-point for the optics, 29 empty bands): 12 s on 4 vCPUs (AMD EPYC).", "Together these used 9.1 vCPU-minutes."]}}